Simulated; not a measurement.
{"material": "amorphous SiO₂/largely crystalline HfO₂ with an oxide layer of 75% Ce and 25% Sc", "family": "dipole layers between amorphous silica and largely crystalline hafnia", "design": {"dopant": "Ce", "codopant": "Sc", "share": 25}, "added_cations_1e14_per_cm2": {"Ce": 5.44, "Sc": 1.81}, "method": "Learned potentials made this structure. NEP89 quenched the two films, and PET-MAD relaxed them, and then, with every mass set to 25 u, melted the middle of the stack at 5000 K, held it at 3200 K for 4.5 ps, cooled it to 1400 K in 9 ps and then to 100 K, and relaxed it. r²SCAN at 500 eV (PAW, Γ point, dipole correction) then relaxed it for up to 12 steps, towards 0.12 eV/Å. Atoms tagged 0 stayed where the potentials put them, and those tagged 2 moved as one body. The undoped stacks' and crystalline oxides' values were calculated beforehand in the DFT code, with the same PAW files. A threshold shift is the vacuum step of a blank, which is the same stack with a layer of HfO₂, less this stack's.", "check_against_measurements": "This method missed its check: for six elements, differences between mean shifts were 0.32 V off, where 0.25 was allowed and predicting no change gives 0.44. That supports a large change's direction, and not its size. The other quantities are unchecked. No measured shift was compared for Ce. Measured with Sc alone, in other stacks: −0.05 V for a whole film of its oxide, with fixed charge taken out (Adachi et al., ECS Transactions 11(4), 157, 2007).", "limits": "There is no silicon channel, gate metal or fixed charge, and the layer was put at the interface by hand. The potentials have no explicit long-range electrostatics. PET-MAD's energies favour large dipoles more than r²SCAN's do, so it probably exaggerates differences between layers. The slab's free faces can set its gap. The melt's height is fixed by an assumed volume for each oxide, which the added thickness mostly repeats.", "note": "This is one small glass. Its step scatters from glass to glass by 0.6 to 1.2 V, depending on the layer, so only the mean of many is a prediction. A state's shares are as the DFT code divides it among the atoms, and another division would give other shares.", "zero_of_the_shifts": "The blank only adds HfO₂ to HfO₂, which should shift nothing, yet its vacuum step lies 0.26 ± 0.05 V from that of the stack with no layer, for an unknown cause. So the zero of these shifts is unsure by about that much, and those from the blank were mostly more negative than the measured ones.", "threshold_shift_of_all_cells_V": {"mean": -0.376, "standard_error": 0.057, "cells": 125, "mean_from_the_stack_with_no_layer": -0.111}, "r2SCAN": {"vacuum_step_hafnia_less_silica_eV": -0.521, "slab_gap_eV": 1.522, "highest_filled_state_shares": {"O": 0.95, "Si": 0.0, "Hf": 0.04, "Ce": 0.0, "Sc": 0.0}, "lowest_empty_state_shares": {"O": 0.04, "Si": 0.0, "Hf": 0.0, "Ce": 0.96, "Sc": 0.0}, "threshold_shift_V": -0.844, "largest_force_left_eV_per_angstrom": 0.106, "dopants": {"Ce": {"effective_coordination_number": 4.7, "oxygen_bond_angstrom": 2.215, "share_of_its_oxygens_on_Si": 0.18, "share_of_its_oxygens_on_Hf": 0.55}, "Sc": {"effective_coordination_number": 5.47, "oxygen_bond_angstrom": 2.12, "share_of_its_oxygens_on_Si": 0.0, "share_of_its_oxygens_on_Hf": 0.75}}, "Si_O_Si_bridges": 46, "oxygens_on_one_Si": 4, "O_O_bonds": 0}, "structure_from_the_learned_potentials": {"cell_angstrom": [10.5, 10.5, 30.0], "elements": "O O O O O Si Si O Si Si Si Si O O O O O O Si O O O Si O Si Si O Si Si O O O O O O Si O O O O Si O O O O Si Si Si O O O Si Si Si O O O O O O O Si O O O Si O O Si Si O O Hf O O O Hf Hf O O O O Hf O O Hf O O Hf O Hf O O O Hf O O O O O Hf Hf O O O O O O O Hf O O O O O O O Hf Hf Hf Hf O O O O O Hf O O Hf Hf O O Hf Hf O O Hf Hf O Hf Hf O O O Ce O O O O O Ce O Ce Sc O Ce Ce O O O O O Ce O Sc O", "tags": "00011101110100101100001110110011101000110001010010101100001001111000111112211211212111211122221112222112222221121112112221112222221211211211122111111111111111111111111", "positions_angstrom": [[0.65, 7.372, 8.926], [7.923, 1.244, 9.155], [8.606, 9.774, 6.142], [2.188, 3.159, 13.411], [3.121, 10.066, 10.806], [7.957, 6.642, 10.288], [7.054, 9.508, 6.585], [6.723, 6.614, 11.354], [8.237, 2.805, 9.488], [5.543, 5.689, 11.953], [3.577, 5.791, 7.517], [3.529, 9.696, 14.001], [9.646, 9.429, 8.45], [1.666, 3.479, 5.59], [8.891, 7.956, 10.44], [0.365, 2.667, 7.688], [2.618, 3.421, 17.441], [2.514, 6.471, 11.388], [6.63, 6.561, 7.32], [2.725, 1.775, 7.212], [2.504, 6.864, 6.918], [7.392, 6.573, 8.765], [2.431, 2.562, 11.914], [1.368, 1.357, 11.62], [6.96, 3.137, 12.051], [6.426, 0.661, 8.892], [5.587, 0.4, 10.266], [9.506, 4.187, 11.556], [10.016, 9.482, 6.882], [9.395, 3.806, 5.817], [9.595, 3.031, 10.374], [8.953, 5.443, 10.7], [4.641, 10.186, 12.797], [0.58, 0.2, 6.699], [6.588, 1.715, 12.61], [1.262, 1.297, 7.701], [8.175, 3.65, 8.13], [7.003, 2.709, 5.891], [6.979, 3.294, 10.433], [4.639, 5.131, 10.754], [0.353, 3.848, 6.542], [1.536, 0.612, 9.13], [5.041, 6.431, 7.609], [3.909, 1.949, 11.664], [3.737, 4.37, 6.771], [2.953, 6.84, 12.913], [5.783, 1.675, 6.2], [3.136, 2.977, 6.206], [6.041, 4.341, 12.734], [4.432, 2.27, 5.473], [8.553, 1.095, 18.894], [7.929, 3.869, 6.544], [3.045, 5.205, 10.501], [1.599, 0.082, 10.626], [6.676, 9.743, 8.158], [6.801, 7.912, 6.415], [5.627, 1.62, 7.835], [6.175, 0.134, 5.758], [4.595, 6.517, 13.01], [0.434, 5.36, 7.158], [0.163, 8.031, 6.465], [10.201, 8.505, 9.658], [0.541, 9.368, 10.755], [2.149, 5.814, 13.864], [2.494, 0.296, 14.526], [0.928, 6.899, 7.371], [2.892, 5.455, 8.948], [7.207, 5.324, 6.433], [4.388, 0.428, 11.357], [1.227, 4.466, 13.782], [2.32, 3.811, 10.876], [0.265, 4.602, 12.454], [10.22, 2.326, 19.182], [1.617, 0.061, 22.514], [10.361, 8.166, 24.524], [5.17, 8.97, 18.673], [6.93, 7.62, 19.033], [3.364, 1.478, 22.997], [8.212, 1.532, 14.859], [10.24, 2.446, 17.113], [6.866, 0.108, 24.469], [10.429, 9.292, 20.118], [10.362, 6.726, 23.0], [6.906, 2.152, 17.156], [5.434, 1.378, 15.086], [8.655, 5.16, 20.371], [5.113, 7.841, 22.71], [8.587, 3.669, 18.857], [1.691, 10.283, 20.339], [5.202, 1.145, 19.0], [5.114, 9.314, 24.099], [8.624, 5.312, 22.515], [3.363, 0.108, 24.47], [8.61, 7.838, 22.713], [3.438, 2.35, 19.015], [3.38, 1.185, 20.825], [6.913, 6.461, 20.837], [6.86, 8.167, 24.527], [5.113, 2.592, 22.707], [6.865, 5.357, 24.469], [5.114, 4.063, 24.098], [1.634, 5.369, 20.4], [6.9, 1.196, 20.866], [10.366, 5.357, 24.474], [3.364, 5.359, 24.472], [3.364, 8.168, 24.525], [8.624, 0.061, 22.515], [1.616, 5.311, 22.515], [10.366, 0.106, 24.472], [10.396, 8.684, 17.976], [0.167, 3.995, 20.14], [8.614, 2.589, 22.712], [3.394, 9.145, 20.524], [10.272, 1.199, 20.899], [8.423, 3.61, 12.611], [1.613, 7.839, 22.714], [6.782, 7.398, 16.992], [3.444, 7.696, 18.9], [3.362, 6.728, 22.999], [6.861, 6.728, 23.0], [1.614, 9.313, 24.1], [3.195, 3.942, 20.354], [8.458, 8.961, 18.651], [4.619, 9.225, 15.122], [5.118, 0.065, 22.514], [10.365, 2.916, 24.522], [8.614, 9.312, 24.099], [6.862, 2.918, 24.523], [1.616, 2.589, 22.71], [1.616, 4.062, 24.099], [8.594, 10.203, 20.395], [3.366, 2.917, 24.524], [10.392, 10.257, 16.784], [5.069, 5.01, 20.436], [6.863, 1.479, 22.999], [10.371, 6.394, 20.888], [2.217, 6.054, 18.611], [8.617, 4.063, 24.099], [5.141, 10.216, 20.458], [6.858, 9.112, 20.606], [6.869, 2.516, 19.209], [10.365, 1.476, 22.998], [5.115, 5.314, 22.513], [3.39, 6.531, 20.867], [7.189, 10.046, 16.22], [1.621, 1.659, 16.193], [6.979, 8.374, 13.95], [8.009, 4.817, 15.709], [5.095, 3.672, 18.726], [5.116, 6.289, 18.921], [3.914, 7.053, 16.832], [6.911, 10.345, 13.958], [5.139, 4.773, 15.824], [5.292, 0.134, 16.895], [3.894, 5.059, 17.373], [3.335, 0.973, 17.217], [9.64, 5.082, 16.866], [5.662, 7.071, 15.452], [2.774, 8.368, 13.365], [1.862, 8.963, 18.541], [0.552, 4.177, 15.186], [6.829, 3.962, 20.64], [1.533, 1.359, 18.977], [6.624, 3.174, 15.223], [10.36, 7.013, 16.901], [8.664, 0.893, 16.694], [8.456, 6.242, 18.746]]}, "structure_after_r2SCAN": {"cell_angstrom": [10.5, 10.5, 30.0], "elements": "O O O O O Si Si O Si Si Si Si O O O O O O Si O O O Si O Si Si O Si Si O O O O O O Si O O O O Si O O O O Si Si Si O O O Si Si Si O O O O O O O Si O O O Si O O Si Si O O Hf O O O Hf Hf O O O O Hf O O Hf O O Hf O Hf O O O Hf O O O O O Hf Hf O O O O O O O Hf O O O O O O O Hf Hf Hf Hf O O O O O Hf O O Hf Hf O O Hf Hf O O Hf Hf O Hf Hf O O O Ce O O O O O Ce O Ce Sc O Ce Ce O O O O O Ce O Sc O", "tags": "00011101110100101100001110110011101000110001010010101100001001111000111112211211212111211122221112222112222221121112112221112222221211211211122111111111111111111111111", "positions_angstrom": [[0.65, 7.372, 8.926], [7.923, 1.244, 9.155], [8.606, 9.774, 6.142], [2.286, 3.124, 13.392], [3.172, 10.027, 10.802], [8.018, 6.613, 10.264], [7.054, 9.508, 6.585], [6.81, 6.548, 11.343], [8.265, 2.795, 9.484], [5.638, 5.609, 11.921], [3.577, 5.791, 7.517], [3.845, 9.451, 14.001], [9.646, 9.429, 8.45], [1.666, 3.479, 5.59], [8.914, 7.952, 10.434], [0.365, 2.667, 7.688], [3.061, 2.91, 17.421], [2.61, 6.369, 11.388], [6.63, 6.561, 7.32], [2.725, 1.775, 7.212], [2.504, 6.864, 6.918], [7.392, 6.573, 8.765], [2.548, 2.488, 11.929], [1.446, 1.32, 11.629], [7.087, 3.11, 12.103], [6.426, 0.661, 8.892], [5.635, 0.381, 10.279], [9.613, 4.184, 11.487], [10.016, 9.482, 6.882], [9.395, 3.806, 5.817], [9.652, 3.008, 10.324], [9.057, 5.433, 10.614], [4.866, 9.97, 12.743], [0.58, 0.2, 6.699], [6.781, 1.727, 12.777], [1.262, 1.297, 7.701], [8.175, 3.65, 8.13], [7.003, 2.709, 5.891], [7.041, 3.25, 10.48], [4.746, 5.085, 10.694], [0.353, 3.848, 6.542], [1.536, 0.612, 9.13], [5.041, 6.431, 7.609], [4.014, 1.814, 11.806], [3.737, 4.37, 6.771], [3.064, 6.731, 12.906], [5.783, 1.675, 6.2], [3.136, 2.977, 6.206], [6.14, 4.304, 12.741], [4.432, 2.27, 5.473], [8.981, 0.642, 18.868], [7.929, 3.869, 6.544], [3.145, 5.128, 10.478], [1.654, 0.06, 10.619], [6.676, 9.743, 8.158], [6.801, 7.912, 6.415], [5.627, 1.62, 7.835], [6.175, 0.134, 5.758], [4.694, 6.406, 12.997], [0.434, 5.36, 7.158], [0.163, 8.031, 6.465], [10.219, 8.51, 9.656], [0.57, 9.364, 10.75], [2.245, 5.737, 13.867], [2.864, 0.091, 14.555], [0.928, 6.899, 7.371], [2.892, 5.455, 8.948], [7.207, 5.324, 6.433], [4.47, 0.314, 11.4], [1.303, 4.41, 13.717], [2.501, 3.688, 10.826], [0.414, 4.573, 12.337], [10.636, 1.872, 19.176], [2.055, -0.443, 22.517], [10.799, 7.662, 24.527], [5.576, 8.506, 18.698], [7.332, 7.166, 19.022], [3.802, 0.973, 23.0], [8.584, 1.178, 14.792], [10.662, 2.07, 17.097], [7.304, -0.397, 24.472], [10.845, 8.833, 20.116], [10.8, 6.222, 23.004], [7.332, 1.701, 17.14], [5.8, 0.876, 15.114], [9.076, 4.697, 20.381], [5.551, 7.336, 22.713], [9.01, 3.219, 18.877], [2.114, 9.819, 20.341], [5.671, 0.667, 19.01], [5.552, 8.81, 24.102], [9.062, 4.808, 22.518], [3.801, -0.396, 24.473], [9.048, 7.334, 22.716], [3.909, 1.863, 19.028], [3.809, 0.706, 20.808], [7.336, 5.978, 20.83], [7.298, 7.662, 24.53], [5.551, 2.088, 22.71], [7.303, 4.852, 24.472], [5.552, 3.559, 24.101], [2.067, 4.886, 20.412], [7.354, 0.712, 20.867], [10.804, 4.853, 24.477], [3.802, 4.854, 24.475], [3.802, 7.664, 24.528], [9.063, -0.444, 22.518], [2.054, 4.806, 22.518], [10.804, -0.398, 24.475], [10.804, 8.289, 17.987], [0.609, 3.532, 20.115], [9.052, 2.085, 22.715], [3.81, 8.674, 20.55], [10.706, 0.733, 20.885], [8.553, 3.655, 12.584], [2.051, 7.335, 22.717], [7.132, 7.038, 16.964], [3.85, 7.238, 18.932], [3.8, 6.224, 23.002], [7.299, 6.223, 23.004], [2.052, 8.809, 24.103], [3.629, 3.468, 20.334], [8.864, 8.518, 18.644], [4.894, 8.829, 15.072], [5.556, -0.44, 22.517], [10.804, 2.412, 24.524], [9.052, 8.808, 24.102], [7.3, 2.414, 24.526], [2.054, 2.085, 22.713], [2.054, 3.558, 24.102], [9.004, 9.747, 20.391], [3.804, 2.413, 24.527], [10.842, 9.893, 16.813], [5.508, 4.544, 20.435], [7.301, 0.975, 23.002], [10.796, 5.915, 20.881], [2.644, 5.581, 18.616], [9.055, 3.558, 24.102], [5.568, 9.737, 20.469], [7.281, 8.631, 20.608], [7.304, 2.046, 19.212], [10.803, 0.972, 23.001], [5.553, 4.809, 22.516], [3.828, 6.049, 20.867], [7.661, 9.641, 16.125], [2.042, 1.124, 16.359], [7.244, 8.046, 13.897], [8.162, 4.446, 15.741], [5.527, 3.203, 18.716], [5.536, 5.825, 18.911], [4.314, 6.646, 16.855], [7.254, 10.024, 13.902], [5.401, 4.372, 15.781], [5.755, -0.399, 16.915], [4.274, 4.617, 17.402], [3.804, 0.426, 17.311], [9.849, 4.738, 16.855], [5.988, 6.626, 15.424], [2.914, 8.262, 13.338], [2.278, 8.515, 18.557], [0.525, 4.153, 15.062], [7.251, 3.477, 20.65], [1.952, 0.913, 18.953], [6.899, 2.754, 15.214], [10.721, 6.635, 16.94], [9.058, 0.543, 16.625], [8.837, 5.781, 18.741]]}, "run_times": ["melt and quench of 2 cells with the learned potential PET-MAD, 64 runs (167 atoms): 2,553 to 7,236 s each on 4 vCPUs (AMD EPYC, Intel Xeon).", "r²SCAN relaxation, 128 runs (167 atoms): 514 to 8,829 s each on 16 vCPUs (AMD EPYC, Intel Xeon).", "HSE06 single point, 4 runs (167 atoms): 463 to 1,348 s each on 16 vCPUs (AMD EPYC, Intel Xeon)."]}